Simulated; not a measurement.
{"formula": "TeF4", "space_group": "P2_12_12_1", "property": "piezoelectric response", "method": {"name": "r²SCAN+rVV10, from the Berry phases and stresses of strained cells, the Born charges and the vibrations at Γ, at 0 K, with the response to a field in r²SCAN", "program": "dft", "known_error": "In our tests of r²SCAN on three crystals like wurtzite, d₃₃ was 2 to 20% from the measured one, and a soft crystal's coefficients, or those whose electrons' and atoms' parts largely cancel, can be much further off."}, "notes": ["The coefficients are the independent ones of one domain, in Voigt's notation, with x along a and y in the plane of a and b. e is for a held strain, and d for a free crystal.", "The values leave out spin–orbit coupling.", "The remaining notes are on the crystal's structure and ground state.", "The gap of a halide in r²SCAN+rVV10 is typically 25 to 35% too narrow, by our tests.", "With spin–orbit coupling a gap in r²SCAN+rVV10 is usually too narrow, so it needn't be nearer the real one than the gap without."], "caution": "The crystal's structure or ground state is in some doubt; see the notes after the results.", "values": {"largest_longitudinal_e_C_per_m2": 0.19, "largest_longitudinal_d_pC_per_N": 8.0, "largest_shear_d_pC_per_N": 33.2, "size_of_hydrostatic_d_pC_per_N": 0.0, "largest_longitudinal_g_mV_m_per_N": 91.5, "largest_thickness_coupling_k2_percent": 0.9, "largest_shear_thickness_coupling_k2_percent": 3.8, "largest_clamped_film_e31f_C_per_m2": 0.35, "largest_harvesting_figure_GPa": 0.7, "e_C_per_m2": {"e14": 0.02, "e25": 0.35, "e36": 0.14}, "d_pC_per_N": {"d14": 1.0, "d25": 33.2, "d36": 7.5}, "elastic_constants_GPa": {"C11": 29.9, "C12": 21.4, "C13": 3.8, "C22": 39.8, "C23": 14.6, "C33": 41.9, "C44": 16.8, "C55": 10.5, "C66": 18.3}}, "structure": {"cell": {"a": 4.894, "b": 6.445, "c": 8.972}, "sites": [["Te", "4a", 0.1484, -0.0064, 0.3707], ["F", "4a", 0.1215, 0.678, 0.252], ["F", "4a", 0.0098, 0.1161, 0.9389], ["F", "4a", 0.1642, 0.974, 0.6911], ["F", "4a", 0.2112, 0.7451, 0.9259]], "relaxed_in": "r²SCAN+rVV10", "starting_structure": "a measured one from the Crystallography Open Database"}, "ground_state": {"method": "r²SCAN+rVV10", "program": "dft", "energy_above_hull_meV_per_atom": 0, "magnetic_order": "none"}, "notes_on_the_results": {"notes": ["The longitudinal e is largest in size along (x, y, z) = (0.58, 0.58, 0.58), at +0.19 C/m². Of that, −0.09 comes from the electrons with the atoms held, and +0.28 from the atoms' shifts, to which the vibration at 167 cm⁻¹ (84% F and 16% Te, by kinetic energy) gives +0.18.", "A plate's most nearly longitudinal thickness vibration has a coupling k² of up to 0.9%, with the plate's normal along (x, y, z) = (0.67, 0.42, 0.62). Along it, the static permittivity with the cell held is 8.6, and the stiffness against stretching is 37 GPa. A shear thickness vibration's k² is up to 3.8%, with the normal along (x, y, z) = (0.00, 0.57, 0.82).", "In a film that its substrate holds in the plane, the transverse coefficient e₃₁,f, which is the charge on its faces for a stretch in the plane, is up to 0.35 C/m² in size, with the film's normal along b. The harvesting figure e₃₁,f²/ε is up to 0.7 GPa, with the normal along b, where the film's relative permittivity is 19.7.", "In size, the largest longitudinal d is 8.0 pC/N, along (x, y, z) = (0.58, 0.58, 0.58). The largest voltage coefficient g of a plate with electrodes on its faces, which is d over the free crystal's permittivity, both along its normal, is 91.5 mV m/N, along (x, y, z) = (0.68, 0.42, 0.60). The largest shear coefficient of any cut is 33.2 pC/N in size, with the field along b, and the shear in the plane normal to the field. The crystal isn't polar, so an equal pressure on all sides gives no polarisation.", "The remaining notes are on the crystal's structure and ground state.", "Its volume ends 12% smaller and its cell's a ends 9% shorter than in the measured structure from which it began. The calculation leaves out thermal and zero-point expansion."]}, "run_times": {"this_property": ["r²SCAN+rVV10 finite-difference Γ-point phonons with their ground state (20 atoms, 36 k-points): 7.6 min on 16 vCPUs (AMD EPYC).", "r²SCAN DFPT permittivity and Born charges with their ground state (20 atoms, 36 k-points): 61 s on 16 vCPUs (AMD EPYC).", "r²SCAN+rVV10 single point with Berry-phase polarisation, 7 runs (20 atoms, 60 k-points): 50 to 67 s each on 4 vCPUs (AMD EPYC), summing to 7.1 min.", "Together these used 2.8 vCPU-hours."]}}